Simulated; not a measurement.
{"formula": "Ti3SnO8", "space_group": "Immm", "property": "core-level shift in X-ray photoemission", "of": {"line": "Ti 2p", "reference": "titanium, in space group 194"}, "method": {"name": "r²SCAN without spin–orbit coupling, with a core electron taken out of one atom in a supercell of 48 atoms, and the valence electrons relaxed (ΔSCF). Our own script subtracts the reference crystal's result", "program": "VASP 6.6.1, with our DFT code and pydefect 0.10.1 for a charged supercell's images", "known_error": "In our tests on 16 lines of oxides with a gap, 11 shifts were 0.4 to 1.5 eV above the measured ones, by 1.1 on average, and the others, which were Ti's and those of the narrow-gap Bi₂O₂Se, were up to 0.8 below them."}, "notes": ["The hole leaves the supercell charged. The screening part includes a correction of +0.43 eV for its periodic images, with the electrons' permittivity of 5.5 to 6.7 that our DFT code gives in r²SCAN.", "Counted from the valence band's top, as the known error's measurements of such crystals are too, a shift tells as much of that top as of the atom's charge. Counted from the Fermi level, as most spectra are, the line would lie higher by up to that top's real distance from the conduction band. The top is r²SCAN's, whose error differs between kinds of state, so a small shift between two crystals with unlike tops may be the functional's.", "The sites of Ti are numbered as the structure lists them, and a value without a site is the mean over its atoms.", "A positive shift is a higher binding energy than the reference's. The initial-state part is from the level's depth in the ground state, and the screening part is positive where the hole is screened less well than in the reference. Satellites, vibrations and surfaces are left out.", "The level's depth is from the crystal's own cell, and the screening part from two runs of the supercell with the same settings, with the hole and without. There the hole's atom is a species of its own, and the others may have softer PAW files.", "The reference was calculated at its measured structure.", "The remaining notes are on the crystal's structure and ground state.", "Another structure of this formula, one from Alexandria in space group P2, lies 14 meV per atom below the crystal.", "The gap in r²SCAN is typically 20 to 30% too narrow, by our tests."], "structure": {"cell": {"a": 6.032, "b": 6.565, "c": 6.568}, "sites": [["Ti", "2a", 0, 0, 0], ["Ti", "4f", 0.2513, 0.5, 0], ["Sn", "2b", 0, 0.5, 0.5], ["O", "4i", 0, 0, 0.3072], ["O", "4j", 0.5, 0, 0.3105], ["O", "8n", 0.2384, 0.1997, 0]], "relaxed_in": "r²SCAN", "starting_structure": "an ordered model of a disordered alloy, made by putting other elements into a structure from the Materials Project or the Crystallography Open Database and relaxing it with the learned potential PET-OMat"}, "values": {"binding_energy_from_the_valence_band_top_eV": 455.92, "binding_energy_shift_eV": 2.12, "initial_state_part_eV": 0.43, "screening_part_eV": 1.69, "binding_energy_from_the_valence_band_top_by_site_eV": {"Ti1": 455.94, "Ti2": 455.91}, "binding_energy_shift_by_site_eV": {"Ti1": 2.14, "Ti2": 2.11}, "initial_state_part_by_site_eV": {"Ti1": 0.46, "Ti2": 0.41}, "screening_part_by_site_eV": {"Ti1": 1.68, "Ti2": 1.7}, "counted_from": "the valence band's top", "reference_counted_from": "the Fermi level"}, "ground_state": {"method": "r²SCAN", "program": "our DFT code", "energy_above_hull_meV_per_atom": 37, "magnetic_order": "none"}, "run_times": {"this_property": ["Our DFT code, r²SCAN DFPT permittivity and Born charges with their ground state (12 atoms, 192 k-points, further k-points of its own for the field's response): 11 s on 16 vCPUs (AMD EPYC).", "pydefect, image-charge correction: 2 s on 4 vCPUs (AMD EPYC).", "Its runs, timed or not, include those on its reference."]}}